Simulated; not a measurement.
{"formula": "Li3NiCoMnO6", "space_group": "C2", "property": "relaxed structure and ground state", "method": {"name": "vdW-DF2", "program": "VASP 6.6.1", "in_general": "The crystal is relaxed with density functional theory in VASP, a plane-wave PAW code, using vdW-DF2, a nonlocal van der Waals functional, with spin. DFT starts from a learned potential's guess (PET-MAD or PET-OMat) where that lies near the starting structure, and from the starting structure too where the guess goes far. A few collinear magnetic orders are tried wherever a moment survives, and the relaxation keeps the starting symmetry unless such an order lowers it. All this is at 0 K, for perfectly ordered crystals, without zero-point energy, spin–orbit coupling or a Hubbard U. VASP gives the energies, forces and stresses, and our own optimiser moves the atoms and the cell, with the stress corrected for the finite cutoff.", "caveats": ["This functional's exchange is a GGA's, which makes a magnetic insulator's gap far too narrow, or closes it. In our test rev-vdW-DF2 gave NiCl₂ 1.0 eV, where HSE06 gave 4.2.", "The real crystal has Ni, Co and Mn mixed on one site. This is an ordered model of it."]}, "notes": ["This functional's exchange is a GGA's, which makes a magnetic insulator's gap far too narrow, or closes it. In our test rev-vdW-DF2 gave NiCl₂ 1.0 eV, where HSE06 gave 4.2."], "structure": {"cell": {"a": 5.099, "b": 8.829, "c": 5.105, "beta": 109.56}, "sites": [["Li", "2a", 0, 0, 0], ["Li", "2a", 0, 0.3343, 0], ["Li", "2a", 0, 0.6732, 0], ["Ni", "2b", 0, 0.1675, 0.5], ["Co", "2b", 0, 0.8344, 0.5], ["Mn", "2b", 0, 0.5011, 0.5], ["O", "4c", 0.2233, 0.6657, 0.7275], ["O", "4c", 0.2463, 0.4924, 0.277], ["O", "4c", 0.2484, 0.3449, 0.7245]], "relaxed_in": "vdW-DF2", "starting_structure": "a calculated one from the Materials Project", "before_relaxation": {"space_group": "C2", "cell": {"a": 5.041, "b": 8.854, "c": 5.12, "beta": 108.85}, "sites": [["Li", "2a", 0, 0, 0], ["Li", "2a", 0, 0.3322, 0], ["Li", "2a", 0, 0.6652, 0], ["Ni", "2b", 0, 0.1656, 0.5], ["Co", "2b", 0, 0.8304, 0.5], ["Mn", "2b", 0, 0.4996, 0.5], ["O", "4c", 0.2273, 0.658, 0.7309], ["O", "4c", 0.2406, 0.496, 0.2742], ["O", "4c", 0.2451, 0.3435, 0.7255]]}}, "values": {"volume_Å3_per_atom": 9.02, "density_g_per_cm3": 4.44, "formation_energy_eV_per_atom": -1.907, "band_gap_eV": 0.89, "least_direct_gap_eV": 0.91, "magnetic_order": "ferrimagnetic", "net_spin_moment_μB_per_formula_unit": 1.0, "largest_atomic_spin_moment_μB": 2.44}, "notes_on_the_results": {"notes": ["Relaxed Li₃NiCoMnO₆: space group C2, 12 atoms in the primitive cell, 9.02 Å³ per atom, 4.44 g/cm³", "Neighbours: Li1, Li2 and Li3 have 6 O at 2.07 to 2.22 Å [LiO₆ octahedron, angles 83 to 97°]. Ni has 6 O (2 at 2.09, 2 at 2.10 and 2 at 2.11 Å) [NiO₆ octahedron, angles 83 to 96°]. Co has 6 O (2 at 1.98 and 4 at 1.99 Å) [CoO₆ octahedron, angles 83 to 93°]. Mn has 6 O (4 at 1.96 and 2 at 1.97 Å) [MnO₆ octahedron, angles 84 to 93°]. O1, O2 and O3 have 1 Mn at 1.96 to 1.97 Å, 1 Co at 1.98 to 1.99 Å, 3 Li at 2.07 to 2.22 Å and 1 Ni at 2.09 to 2.11 Å. The shortest Li–Li distance is 2.89 Å, Li–Co 2.92 Å, Ni–Co 2.94 Å, Li–Mn 2.94 Å, Ni–Mn 2.94 Å, Co–Mn 2.94 Å and Li–Ni 2.94 Å.", "Formation energy: −1.907 eV per atom, from bcc Li (space group Im-3m), ferromagnetic fcc Ni (space group Fm-3m), ferromagnetic hcp Co (space group P6_3/mmc), antiferromagnetic γ-Mn (space group I4/mmm, not its usual form) and O₂ molecules.", "Magnetism: undecided, since the lowest states are too close to rank with confidence. One has opposed spins and no net moment, and the results here are for another, which is ferrimagnetic, with a net moment of 1.00 μB per formula unit (μ₀M = 0.108 T). Spins are opposed in all of the Mn–Ni pairs at 2.94 Å. The moments within atomic spheres, whose radii are about 0.4 of each atom's shortest bond and so grow with it, are Ni −1.47, Mn 2.44, O1 −0.04, O2 −0.04, O3 −0.04 μB.", "No state is clearly lower than this one, of those found from 18 collinear starts. On the structure relaxed from parallel spins, rougher runs with fewer k-points give the states these energies in meV per Ni or Mn atom, by the share of pairs that are opposed: this order (all of Mn–Ni at 2.94 Å, all at 5.11 Å and none of Ni–Ni at 5.12 Å), −10.5; all of Mn–Ni at 2.94 Å, none at 5.11 Å and all of Ni–Ni at 5.12 Å, −10.0; 2/3 of Mn–Ni at 2.94 Å, all at 5.11 Å and none of Ni–Ni at 5.12 Å, −9.5; parallel, 0. With each relaxed and with the full k-points, this state lies 12.5 meV per Ni or Mn atom below parallel spins. The gap depends on the order: in vdW-DF2 and on the same k-points, the other state, with opposed spins and no net moment, has a gap that is 0.12 eV wider. The list leaves out further states, from −9.4 up.", "Band gap (vdW-DF2): 0.89 eV, indirect, from the zone-boundary point k = (0, 1, 0) to a point near k = (0.33, 1, −0.11). Both edges belong to the minority spin. The least direct gap within one spin is 0.91 eV, at a point near k = (0.36, 1, −0.29). Here k is in the reciprocal axes of the conventional cell."]}, "run_times": {"this_calculation": ["VASP, vdW-DF2 single point, 15 runs (12 atoms): from 55 s (100 k-points, light settings) to 5.8 min (5×5×5 k-mesh, spin-polarised, light settings) on 16 vCPUs, summing to 34 min.", "VASP, vdW-DF2 single point, 12 runs (24 atoms, spin-polarised): from 86 s (48 k-points, light settings) to 22 min (75 k-points, light settings) on 32 vCPUs, summing to 52 min.", "The learned potential PET-OMat, finite-difference Hessian to precondition DFT's relaxation, 3 runs: from 11 s to 12 s (both of those: 12 atoms) on 4 vCPUs (AMD EPYC), summing to 34 s.", "VASP, vdW-DF2 relaxation, 2 runs (12 atoms, 100 k-points, spin-polarised, 4 steps): 5.7 to 8.3 min each on 16 vCPUs (AMD EPYC).", "VASP, vdW-DF2 relaxation (24 atoms, 24 k-points, spin-polarised, 4 steps): 9.7 min on 32 vCPUs (Intel Xeon).", "VASP, vdW-DF2 single point with band energies (12 atoms, 192 k-points, bands at 373 k-points, spin-polarised): 11 min on 16 vCPUs (AMD EPYC).", "Together these used 48 vCPU-hours."]}}